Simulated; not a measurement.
{"formula": "Ba3MgTa2O9", "space_group": "P-3m1", "property": "Seebeck coefficient against doping and temperature", "of": {"carriers": "holes"}, "method": {"name": "Boltzmann equation at a constant relaxation time, on r²SCAN's bands with spin–orbit coupling", "program": "The DFT code and BoltzTraP2 26.3.1"}, "notes": ["BoltzTraP2 interpolated the bands from 128 k-points that symmetry leaves distinct, and misses further points near the edges by about 3 meV.", "Each mass is that of one parabolic band with as many holes and the same conductivity or Seebeck coefficient.", "The values without an axis are for grains of all orientations side by side.", "While one sign of carrier conducts, the coefficient depends on how the relaxation time changes with energy, and not on its length. The second set of values has scattering in proportion to the density of states, which in doped crystals missed measurements by more, nearly always falling short, and sometimes had the wrong sign.", "Doping only moves the Fermi level in the static crystal's bands, which is crude at 10²¹ per cm³. Phonon drag and polarons are left out, and whether the crystal can be so doped or so heated isn't calculated.", "The remaining notes are on the crystal's structure and ground state.", "In a wide-gap oxide of Ti, V, Nb, Ta, Mo or W, the gap in r²SCAN is typically 0 to 15% below the measured edge of absorption, by our tests."], "caution": "Some of these results are doubtful; see the notes after them.", "structure": {"cell": {"a": 5.781, "c": 7.103}, "sites": [["Ba", "1a", 0, 0, 0], ["Ba", "2d", "1/3", "2/3", 0.3363], ["Mg", "1b", 0, 0, 0.5], ["Ta", "2d", "1/3", "2/3", 0.823], ["O", "3e", 0.5, 0, 0], ["O", "6i", 0.1719, 0.8281, 0.6752]], "relaxed_in": "r²SCAN", "starting_structure": "a measured one from the Crystallography Open Database"}, "values": {"net_doping_per_cm3": [1e+18, 1e+19, 1e+20, 1e+21], "seebeck_coefficient_microvolt_per_K": {"300 K": [745, 547, 350, 163], "600 K": [809, 611, 412, 215], "900 K": [842, 644, 445, 247]}, "seebeck_coefficient_with_scattering_by_density_of_states_microvolt_per_K": {"300 K": [680, 483, 291, 133], "600 K": [777, 579, 381, 190], "900 K": [816, 618, 419, 223]}, "seebeck_coefficient_by_axis_microvolt_per_K": {"a": {"300 K": [746, 548, 351, 164], "600 K": [812, 614, 416, 218], "900 K": [846, 648, 450, 252]}, "c": {"300 K": [742, 544, 347, 160], "600 K": [802, 604, 405, 207], "900 K": [832, 633, 435, 236]}}, "conductivity_over_relaxation_time_1e18_per_ohm_m_s": {"300 K": [0.013, 0.13, 1.3, 13], "600 K": [0.011, 0.12, 1.1, 11], "900 K": [0.0098, 0.098, 0.98, 9.5]}, "conductivity_over_relaxation_time_by_axis_1e18_per_ohm_m_s": {"a": {"300 K": [0.013, 0.13, 1.3, 13], "600 K": [0.012, 0.12, 1.2, 12], "900 K": [0.01, 0.1, 1.0, 10]}, "c": {"300 K": [0.013, 0.13, 1.3, 12], "600 K": [0.011, 0.11, 1.1, 10], "900 K": [0.0087, 0.087, 0.87, 8.3]}}, "fermi_level_below_the_valence_band_top_eV": {"300 K": [-0.15, -0.09, -0.03, 0.04], "600 K": [-0.37, -0.25, -0.13, 0.0], "900 K": [-0.6, -0.42, -0.24, -0.05]}, "conductivity_mass_in_electron_masses": {"300 K": [2.1, 2.1, 2.1, 2.2], "600 K": [2.5, 2.5, 2.5, 2.5], "900 K": [2.9, 2.9, 2.9, 3.0]}, "seebeck_mass_in_electron_masses": {"300 K": [7.0, 7.0, 7.0, 6.9], "600 K": [5.8, 5.8, 5.7, 5.5], "900 K": [5.0, 5.0, 4.9, 4.8]}, "highest_power_factor_over_relaxation_time_1e10_W_per_m_K2_s": {"300 K": 34, "600 K": 51, "900 K": 58}, "doping_at_that_power_factor_per_cm3": {"300 K": 1e+21, "600 K": 1e+21, "900 K": 1e+21}, "seebeck_coefficient_at_that_power_factor_microvolt_per_K": {"300 K": 163, "600 K": 215, "900 K": 247}, "gap_of_these_bands_eV": 3.8}, "ground_state": {"method": "r²SCAN", "program": "dft", "energy_above_hull_meV_per_atom": 0, "magnetic_order": "none"}, "notes_on_the_results": {"notes": ["The bands have a gap of 3.80 eV, against a gap of 3.89 eV without spin–orbit coupling.", "Within 0.3 eV of their top, the valence bands have maxima at A (one valley, shared by 2 bands), at A (one valley, 0.02 eV lower), at Γ (one valley, 0.13 eV lower) and at a point near k = (0, 0, 0.27) (2 valleys, 0.29 eV lower). Here k is in the reciprocal axes of the conventional cell. Valleys with a barrier of under 15 meV between them count as one.", "The highest power factor is sought among the dopings of 10¹⁷ to 10²¹ per cm³ that give the coefficient the carriers' own sign, and leave the Fermi level within 0.5 eV of the gap. At 300, 600 and 900 K it is still rising at one of those limits."], "on_the_method": {"known_error": "In our only tests with gaps over 1 eV in r²SCAN, on three oxides and TiCoSb, whose gaps reach 2.2 eV, it fell short of all 14 measured coefficients, typically by a third."}}, "run_times": {"this_property": ["r²SCAN+SOC single point with band energies, 2 runs (15 atoms, 4×4×4 k-mesh): 15 s (bands at 31 k-points) and 38 s (bands at 133 k-points) on 16 vCPUs (AMD EPYC).", "BoltzTraP2, band interpolation and Boltzmann transport (15 atoms, 15 bands, 128 irreducible k-points): 8 s on 4 vCPUs (AMD EPYC).", "BoltzTraP2, band interpolation and search for valleys (15 atoms, 15 bands, 128 irreducible k-points): 3 s on 4 vCPUs (AMD EPYC).", "Together these used 15 vCPU-minutes."]}}